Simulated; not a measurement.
{"series": "A free film of Hf0.5Zr0.5O2 with faces that come from the fluorite cube's {100}, 6 layers of cations thick, at its crystal's own lattice, with 2 × (HCl taken up) on each face of the cell", "what_changes": "the phase and its face", "about": "These values are gathered from the members' own records, and the series may have further members that aren't given here. A pair of members is compared in the methods that have both. The methods disagree on it if two put it in opposite orders, each by more than any stated margin, and it's otherwise too close to tell if one is within that margin. Signs are counted likewise. A percentage is null where the mean size is within the margin. Agreement between methods doesn't show that they're right.", "quantities": [{"quantity": "the mean surface energy of its two faces, against free HCl at 0 K, in J/m²", "methods_and_checks": ["Single points, in VASP unless another code is named, on r²SCAN+rVV10 structures that the learned potential PET-MAD searched, at 0 K with static nuclei. One-shot HSE06 is HSE06's energy and levels on r²SCAN+rVV10's orbitals, without self-consistency. It hasn't been checked against measurements. A search with twice the effort, from another seed, found a lower form, by over 0.02 J/m², in 3 of 34 films with an ending or moved ions that keep their phase. The largest gain was 0.09 J/m², or 8% of their mean surface energy. The records give the forms so found, but a film with no such start may have missed as much."], "members": [{"member": "antipolar orthorhombic (Pbca), (100)", "note": "The bare film that its change counts from is only metastable, 0.36 J/m² over one that has left the phase, in r²SCAN+rVV10.", "r²SCAN+rVV10": -0.243, "r²SCAN": -0.22, "PBEsol": -0.257, "LDA": -0.525, "one-shot HSE06": -0.138, "HSE06": -0.144}, {"member": "monoclinic (P2₁/c), (001)", "r²SCAN+rVV10": -0.115, "r²SCAN": -0.105, "PBEsol": -0.145, "LDA": -0.406, "one-shot HSE06": -0.054, "HSE06": -0.06}, {"member": "monoclinic (P2₁/c), (010)", "r²SCAN+rVV10": -0.131, "r²SCAN": -0.103, "PBEsol": -0.177, "LDA": -0.458, "one-shot HSE06": -0.031, "HSE06": -0.035}, {"member": "monoclinic (P2₁/c), (100)", "r²SCAN+rVV10": -0.201, "r²SCAN": -0.169, "PBEsol": -0.192, "LDA": -0.442, "one-shot HSE06": -0.079, "HSE06": -0.083}, {"member": "polar orthorhombic (Pca2₁), (001)", "note": "It has left its phase, as it was cut, and its middle fits the polar orthorhombic (Pca2₁) crystal."}, {"member": "polar orthorhombic (Pca2₁), (010)", "note": "The bare film that its change counts from is only metastable, 0.40 J/m² over one that has left the phase, in r²SCAN+rVV10.", "r²SCAN+rVV10": -0.283, "r²SCAN": -0.252, "PBEsol": -0.29, "LDA": -0.562, "one-shot HSE06": -0.163, "HSE06": -0.168}, {"member": "polar orthorhombic (Pca2₁), (100)", "note": "The bare film that its change counts from is only metastable, 0.04 J/m² over one that has left the phase, in r²SCAN+rVV10.", "r²SCAN+rVV10": -0.038, "r²SCAN": -0.017, "PBEsol": -0.078, "LDA": -0.384, "one-shot HSE06": 0.039, "HSE06": 0.033}, {"member": "tetragonal (P4₂/nmc), (001)", "note": "A film that we count as having left this phase is 0.08 J/m² lower in r²SCAN+rVV10. The bare film that its change counts from is only metastable, 0.13 J/m² over one that has left the phase, in r²SCAN+rVV10.", "r²SCAN+rVV10": -0.179, "r²SCAN": -0.154, "PBEsol": -0.194, "LDA": -0.487, "one-shot HSE06": -0.076, "HSE06": -0.08}, {"member": "tetragonal (P4₂/nmc), (110)", "note": "A film that we count as having left this phase is 0.33 J/m² lower in r²SCAN+rVV10. Any faces with which it leaves its phase are passed over, so its faces needn't be those that it has at other thicknesses. The bare film that its change counts from is only metastable, 0.64 J/m² over one that has left the phase, in r²SCAN+rVV10.", "r²SCAN+rVV10": -0.009, "r²SCAN": 0.004, "PBEsol": -0.027, "LDA": -0.273, "one-shot HSE06": 0.091, "HSE06": 0.085}], "agreement": {"margin": 0.02, "all methods": {"on_each_member's_sign": {"agree": 6, "disagree": 2}, "on_each_pair's_order": {"agree": 23, "disagree": 2, "too_close_to_tell": 3}}, "r²SCAN against r²SCAN+rVV10": {"on_each_member's_sign": {"agree": 6, "disagree": 0, "too_close_to_tell": 2}, "on_each_pair's_order": {"agree": 26, "disagree": 0, "too_close_to_tell": 2}, "mean_difference": 0.0229, "mean_absolute_difference_as_percent_of_the_mean_size": 15.3, "mean_absolute_difference_in_changes_between_members_as_percent_of_their_mean_size": 8.2}, "PBEsol against r²SCAN+rVV10": {"on_each_member's_sign": {"agree": 7, "disagree": 0, "too_close_to_tell": 1}, "on_each_pair's_order": {"agree": 24, "disagree": 0, "too_close_to_tell": 4}, "mean_difference": -0.0201, "mean_absolute_difference_as_percent_of_the_mean_size": 14.9, "mean_absolute_difference_in_changes_between_members_as_percent_of_their_mean_size": 18.5}, "LDA against r²SCAN+rVV10": {"on_each_member's_sign": {"agree": 7, "disagree": 0, "too_close_to_tell": 1}, "on_each_pair's_order": {"agree": 25, "disagree": 1, "too_close_to_tell": 2}, "mean_difference": -0.292, "mean_absolute_difference_as_percent_of_the_mean_size": 195.0, "mean_absolute_difference_in_changes_between_members_as_percent_of_their_mean_size": 35.3}, "one-shot HSE06 against r²SCAN+rVV10": {"on_each_member's_sign": {"agree": 6, "disagree": 1, "too_close_to_tell": 1}, "on_each_pair's_order": {"agree": 26, "disagree": 0, "too_close_to_tell": 2}, "mean_difference": 0.0985, "mean_absolute_difference_as_percent_of_the_mean_size": 65.7, "mean_absolute_difference_in_changes_between_members_as_percent_of_their_mean_size": 20.3}, "HSE06 against r²SCAN+rVV10": {"on_each_member's_sign": {"agree": 6, "disagree": 1, "too_close_to_tell": 1}, "on_each_pair's_order": {"agree": 25, "disagree": 0, "too_close_to_tell": 3}, "mean_difference": 0.0934, "mean_absolute_difference_as_percent_of_the_mean_size": 62.3, "mean_absolute_difference_in_changes_between_members_as_percent_of_their_mean_size": 20.9}}}, {"quantity": "the film's energy over the compound's usual crystal, against free HCl at 0 K, in meV per cation", "methods_and_checks": ["Single points, in VASP unless another code is named, on r²SCAN+rVV10 structures that the learned potential PET-MAD searched, at 0 K with static nuclei. One-shot HSE06 is HSE06's energy and levels on r²SCAN+rVV10's orbitals, without self-consistency. It hasn't been checked against measurements. A search with twice the effort, from another seed, found a lower form, by over 0.02 J/m², in 3 of 34 films with an ending or moved ions that keep their phase. The largest gain was 0.09 J/m², or 8% of their mean surface energy. The records give the forms so found, but a film with no such start may have missed as much."], "members": [{"member": "antipolar orthorhombic (Pbca), (100)", "note": "The bare film that its change counts from is only metastable, 0.36 J/m² over one that has left the phase, in r²SCAN+rVV10.", "r²SCAN+rVV10": -45.4, "r²SCAN": -19.8, "PBEsol": -29.9, "LDA": -118.0, "one-shot HSE06": 16.6, "HSE06": 15.7}, {"member": "monoclinic (P2₁/c), (001)", "r²SCAN+rVV10": -31.3, "r²SCAN": -28.8, "PBEsol": -40.1, "LDA": -112.1, "one-shot HSE06": -14.9, "HSE06": -16.6}, {"member": "monoclinic (P2₁/c), (010)", "r²SCAN+rVV10": -36.2, "r²SCAN": -28.5, "PBEsol": -48.9, "LDA": -126.5, "one-shot HSE06": -8.4, "HSE06": -9.8}, {"member": "monoclinic (P2₁/c), (100)", "r²SCAN+rVV10": -57.4, "r²SCAN": -48.3, "PBEsol": -54.9, "LDA": -126.2, "one-shot HSE06": -22.5, "HSE06": -23.7}, {"member": "polar orthorhombic (Pca2₁), (001)", "note": "It has left its phase, as it was cut, and its middle fits the polar orthorhombic (Pca2₁) crystal.", "r²SCAN+rVV10": -12.0, "r²SCAN": 12.5, "PBEsol": 1.2, "LDA": -85.7, "one-shot HSE06": 48.6, "HSE06": 47.6}, {"member": "polar orthorhombic (Pca2₁), (010)", "note": "The bare film that its change counts from is only metastable, 0.40 J/m² over one that has left the phase, in r²SCAN+rVV10.", "r²SCAN+rVV10": -39.6, "r²SCAN": -15.1, "PBEsol": -25.0, "LDA": -112.1, "one-shot HSE06": 21.0, "HSE06": 20.0}, {"member": "polar orthorhombic (Pca2₁), (100)", "note": "The bare film that its change counts from is only metastable, 0.04 J/m² over one that has left the phase, in r²SCAN+rVV10.", "r²SCAN+rVV10": 28.5, "r²SCAN": 50.2, "PBEsol": 34.4, "LDA": -58.4, "one-shot HSE06": 76.5, "HSE06": 75.3}, {"member": "tetragonal (P4₂/nmc), (001)", "note": "A film that we count as having left this phase is 0.08 J/m² lower in r²SCAN+rVV10. The bare film that its change counts from is only metastable, 0.13 J/m² over one that has left the phase, in r²SCAN+rVV10.", "r²SCAN+rVV10": 46.8, "r²SCAN": 72.7, "PBEsol": 55.1, "LDA": -45.3, "one-shot HSE06": 105.3, "HSE06": 102.9}, {"member": "tetragonal (P4₂/nmc), (110)", "note": "A film that we count as having left this phase is 0.33 J/m² lower in r²SCAN+rVV10. Any faces with which it leaves its phase are passed over, so its faces needn't be those that it has at other thicknesses. The bare film that its change counts from is only metastable, 0.64 J/m² over one that has left the phase, in r²SCAN+rVV10.", "r²SCAN+rVV10": 92.4, "r²SCAN": 115.1, "PBEsol": 99.2, "LDA": 10.1, "one-shot HSE06": 150.7, "HSE06": 148.0}], "agreement": {"margin": 3.0, "all methods": {"on_each_member's_sign": {"agree": 4, "disagree": 5}, "on_each_pair's_order": {"agree": 30, "disagree": 5, "too_close_to_tell": 1}}, "r²SCAN against r²SCAN+rVV10": {"on_each_member's_sign": {"agree": 8, "disagree": 1}, "on_each_pair's_order": {"agree": 31, "disagree": 4, "too_close_to_tell": 1}, "mean_difference": 18.2, "mean_absolute_difference_as_percent_of_the_mean_size": 42.1, "mean_absolute_difference_in_changes_between_members_as_percent_of_their_mean_size": 17.5}, "PBEsol against r²SCAN+rVV10": {"on_each_member's_sign": {"agree": 8, "disagree": 0, "too_close_to_tell": 1}, "on_each_pair's_order": {"agree": 32, "disagree": 4}, "mean_difference": 5.03, "mean_absolute_difference_as_percent_of_the_mean_size": 22.7, "mean_absolute_difference_in_changes_between_members_as_percent_of_their_mean_size": 20.0}, "LDA against r²SCAN+rVV10": {"on_each_member's_sign": {"agree": 7, "disagree": 2}, "on_each_pair's_order": {"agree": 32, "disagree": 2, "too_close_to_tell": 2}, "mean_difference": -80.0, "mean_absolute_difference_as_percent_of_the_mean_size": 184.8, "mean_absolute_difference_in_changes_between_members_as_percent_of_their_mean_size": 17.7}, "one-shot HSE06 against r²SCAN+rVV10": {"on_each_member's_sign": {"agree": 6, "disagree": 3}, "on_each_pair's_order": {"agree": 31, "disagree": 5}, "mean_difference": 47.5, "mean_absolute_difference_as_percent_of_the_mean_size": 109.6, "mean_absolute_difference_in_changes_between_members_as_percent_of_their_mean_size": 33.1}, "HSE06 against r²SCAN+rVV10": {"on_each_member's_sign": {"agree": 6, "disagree": 3}, "on_each_pair's_order": {"agree": 31, "disagree": 5}, "mean_difference": 46.0, "mean_absolute_difference_as_percent_of_the_mean_size": 106.2, "mean_absolute_difference_in_changes_between_members_as_percent_of_their_mean_size": 33.4}}}, {"quantity": "the film's gap, in eV", "methods_and_checks": ["Single points, in VASP unless another code is named, on r²SCAN+rVV10 structures that the learned potential PET-MAD searched, at 0 K with static nuclei. One-shot HSE06 is HSE06's energy and levels on r²SCAN+rVV10's orbitals, without self-consistency. The crystals' ionisation energies in HSE06, one-shot or self-consistent, against 9 from photoemission on oxides and GaN: 7% off on average (our mark is 10%), and 3 are too large in size; the changes between them are 71% off (mark 50%), and 24 of 27 go the right way. This missed our marks. A search with twice the effort, from another seed, found a lower form, by over 0.02 J/m², in 3 of 34 films with an ending or moved ions that keep their phase. The largest gain was 0.09 J/m², or 8% of their mean surface energy. The records give the forms so found, but a film with no such start may have missed as much. With hydrogen on the faces, the levels depend on which of several nearly tied arrangements is lowest. In 33 of our first 94 watered films with several forms, those within 0.1 eV of each other differed by over 0.5 eV in the vacuum's step, and by up to 1.9 eV, or 30% of an ionisation energy. One-shot gaps are wider than self-consistent ones by 10% in TiO2, 32% in CeO2, and within 5% of them in our other compounds that had both."], "members": [{"member": "antipolar orthorhombic (Pbca), (100)", "note": "The bare film that its change counts from is only metastable, 0.36 J/m² over one that has left the phase, in r²SCAN+rVV10.", "r²SCAN+rVV10": 3.77, "one-shot HSE06": 4.86, "HSE06": 4.7}, {"member": "monoclinic (P2₁/c), (001)", "r²SCAN+rVV10": 3.49, "one-shot HSE06": 4.6, "HSE06": 4.45}, {"member": "monoclinic (P2₁/c), (010)", "r²SCAN+rVV10": 3.69, "one-shot HSE06": 4.79, "HSE06": 4.66}, {"member": "monoclinic (P2₁/c), (100)", "r²SCAN+rVV10": 3.74, "one-shot HSE06": 4.83, "HSE06": 4.66}, {"member": "polar orthorhombic (Pca2₁), (001)", "note": "It has left its phase, as it was cut, and its middle fits the polar orthorhombic (Pca2₁) crystal.", "r²SCAN+rVV10": 3.93, "one-shot HSE06": 5.04, "HSE06": 4.87}, {"member": "polar orthorhombic (Pca2₁), (010)", "note": "The bare film that its change counts from is only metastable, 0.40 J/m² over one that has left the phase, in r²SCAN+rVV10.", "r²SCAN+rVV10": 3.85, "one-shot HSE06": 4.95, "HSE06": 4.79}, {"member": "polar orthorhombic (Pca2₁), (100)", "note": "The bare film that its change counts from is only metastable, 0.04 J/m² over one that has left the phase, in r²SCAN+rVV10.", "r²SCAN+rVV10": 3.53, "one-shot HSE06": 4.66, "HSE06": 4.53}, {"member": "tetragonal (P4₂/nmc), (001)", "note": "A film that we count as having left this phase is 0.08 J/m² lower in r²SCAN+rVV10. The bare film that its change counts from is only metastable, 0.13 J/m² over one that has left the phase, in r²SCAN+rVV10.", "r²SCAN+rVV10": 3.81, "one-shot HSE06": 4.98, "HSE06": 4.8}, {"member": "tetragonal (P4₂/nmc), (110)", "note": "A film that we count as having left this phase is 0.33 J/m² lower in r²SCAN+rVV10. Any faces with which it leaves its phase are passed over, so its faces needn't be those that it has at other thicknesses. The bare film that its change counts from is only metastable, 0.64 J/m² over one that has left the phase, in r²SCAN+rVV10.", "r²SCAN+rVV10": 3.98, "one-shot HSE06": 5.15, "HSE06": 4.98}], "agreement": {"margin": 0.05, "all methods": {"on_each_member's_sign": {"agree": 9, "disagree": 0}, "on_each_pair's_order": {"agree": 29, "disagree": 0, "too_close_to_tell": 7}}, "one-shot HSE06 against r²SCAN+rVV10": {"on_each_member's_sign": {"agree": 9, "disagree": 0}, "on_each_pair's_order": {"agree": 30, "disagree": 0, "too_close_to_tell": 6}, "mean_difference": 1.12, "mean_absolute_difference_as_percent_of_the_mean_size": 29.8, "mean_absolute_difference_in_changes_between_members_as_percent_of_their_mean_size": 17.7}, "HSE06 against r²SCAN+rVV10": {"on_each_member's_sign": {"agree": 9, "disagree": 0}, "on_each_pair's_order": {"agree": 29, "disagree": 0, "too_close_to_tell": 7}, "mean_difference": 0.961, "mean_absolute_difference_as_percent_of_the_mean_size": 25.6, "mean_absolute_difference_in_changes_between_members_as_percent_of_their_mean_size": 18.6}}}, {"quantity": "the crystal's ionisation energy through the film's faces, as their mean, in eV", "methods_and_checks": ["Single points, in VASP unless another code is named, on r²SCAN+rVV10 structures that the learned potential PET-MAD searched, at 0 K with static nuclei. One-shot HSE06 is HSE06's energy and levels on r²SCAN+rVV10's orbitals, without self-consistency. The crystals' ionisation energies in HSE06, one-shot or self-consistent, against 9 from photoemission on oxides and GaN: 7% off on average (our mark is 10%), and 3 are too large in size; the changes between them are 71% off (mark 50%), and 24 of 27 go the right way. This missed our marks. A search with twice the effort, from another seed, found a lower form, by over 0.02 J/m², in 3 of 34 films with an ending or moved ions that keep their phase. The largest gain was 0.09 J/m², or 8% of their mean surface energy. The records give the forms so found, but a film with no such start may have missed as much. With hydrogen on the faces, the levels depend on which of several nearly tied arrangements is lowest. In 33 of our first 94 watered films with several forms, those within 0.1 eV of each other differed by over 0.5 eV in the vacuum's step, and by up to 1.9 eV, or 30% of an ionisation energy. One-shot gaps are wider than self-consistent ones by 10% in TiO2, 32% in CeO2, and within 5% of them in our other compounds that had both."], "members": [{"member": "antipolar orthorhombic (Pbca), (100)", "note": "The bare film that its change counts from is only metastable, 0.36 J/m² over one that has left the phase, in r²SCAN+rVV10.", "r²SCAN+rVV10": 8.86, "one-shot HSE06": 9.61, "HSE06": 9.65}, {"member": "monoclinic (P2₁/c), (001)", "r²SCAN+rVV10": 8.97, "one-shot HSE06": 9.7, "HSE06": 9.71}, {"member": "monoclinic (P2₁/c), (010)", "r²SCAN+rVV10": 8.48, "one-shot HSE06": 9.21, "HSE06": 9.22}, {"member": "monoclinic (P2₁/c), (100)", "r²SCAN+rVV10": 8.63, "one-shot HSE06": 9.36, "HSE06": 9.4}, {"member": "polar orthorhombic (Pca2₁), (001)", "note": "It has left its phase, as it was cut, and its middle fits the polar orthorhombic (Pca2₁) crystal."}, {"member": "polar orthorhombic (Pca2₁), (010)", "note": "The bare film that its change counts from is only metastable, 0.40 J/m² over one that has left the phase, in r²SCAN+rVV10.", "r²SCAN+rVV10": 8.73, "one-shot HSE06": 9.48, "HSE06": 9.52}, {"member": "polar orthorhombic (Pca2₁), (100)", "note": "The bare film that its change counts from is only metastable, 0.04 J/m² over one that has left the phase, in r²SCAN+rVV10.", "r²SCAN+rVV10": 8.81, "one-shot HSE06": 9.56, "HSE06": 9.57}, {"member": "tetragonal (P4₂/nmc), (001)", "note": "A film that we count as having left this phase is 0.08 J/m² lower in r²SCAN+rVV10. The bare film that its change counts from is only metastable, 0.13 J/m² over one that has left the phase, in r²SCAN+rVV10.", "r²SCAN+rVV10": 9.22, "one-shot HSE06": 9.93, "HSE06": 9.97}, {"member": "tetragonal (P4₂/nmc), (110)", "note": "A film that we count as having left this phase is 0.33 J/m² lower in r²SCAN+rVV10. Any faces with which it leaves its phase are passed over, so its faces needn't be those that it has at other thicknesses. The bare film that its change counts from is only metastable, 0.64 J/m² over one that has left the phase, in r²SCAN+rVV10.", "r²SCAN+rVV10": 8.88, "one-shot HSE06": 9.59, "HSE06": 9.62}], "agreement": {"margin": 0.05, "all methods": {"on_each_member's_sign": {"agree": 8, "disagree": 0}, "on_each_pair's_order": {"agree": 24, "disagree": 0, "too_close_to_tell": 4}}, "one-shot HSE06 against r²SCAN+rVV10": {"on_each_member's_sign": {"agree": 8, "disagree": 0}, "on_each_pair's_order": {"agree": 25, "disagree": 0, "too_close_to_tell": 3}, "mean_difference": 0.732, "mean_absolute_difference_as_percent_of_the_mean_size": 8.3, "mean_absolute_difference_in_changes_between_members_as_percent_of_their_mean_size": 7.3}, "HSE06 against r²SCAN+rVV10": {"on_each_member's_sign": {"agree": 8, "disagree": 0}, "on_each_pair's_order": {"agree": 24, "disagree": 0, "too_close_to_tell": 4}, "mean_difference": 0.76, "mean_absolute_difference_as_percent_of_the_mean_size": 8.6, "mean_absolute_difference_in_changes_between_members_as_percent_of_their_mean_size": 9.5}}}, {"quantity": "the energy of the change from the bare film, against free HCl at 0 K, in eV for each (HCl taken up)", "methods_and_checks": ["Single points, in VASP unless another code is named, on r²SCAN+rVV10 structures that the learned potential PET-MAD searched, at 0 K with static nuclei. One-shot HSE06 is HSE06's energy and levels on r²SCAN+rVV10's orbitals, without self-consistency. It hasn't been checked against measurements. A search with twice the effort, from another seed, found a lower form, by over 0.02 J/m², in 3 of 34 films with an ending or moved ions that keep their phase. The largest gain was 0.09 J/m², or 8% of their mean surface energy. The records give the forms so found, but a film with no such start may have missed as much."], "members": [{"member": "antipolar orthorhombic (Pbca), (100)", "note": "The bare film that its change counts from is only metastable, 0.36 J/m² over one that has left the phase, in r²SCAN+rVV10.", "r²SCAN+rVV10": -2.05, "r²SCAN": -1.825, "PBEsol": -1.727, "LDA": -2.133, "one-shot HSE06": -1.644, "HSE06": -1.645}, {"member": "monoclinic (P2₁/c), (001)", "r²SCAN+rVV10": -1.693, "r²SCAN": -1.474, "PBEsol": -1.465, "LDA": -1.919, "one-shot HSE06": -1.326, "HSE06": -1.329}, {"member": "monoclinic (P2₁/c), (010)", "r²SCAN+rVV10": -1.508, "r²SCAN": -1.3, "PBEsol": -1.304, "LDA": -1.745, "one-shot HSE06": -1.149, "HSE06": -1.152}, {"member": "monoclinic (P2₁/c), (100)", "r²SCAN+rVV10": -1.94, "r²SCAN": -1.717, "PBEsol": -1.618, "LDA": -2.02, "one-shot HSE06": -1.538, "HSE06": -1.539}, {"member": "polar orthorhombic (Pca2₁), (010)", "note": "The bare film that its change counts from is only metastable, 0.40 J/m² over one that has left the phase, in r²SCAN+rVV10.", "r²SCAN+rVV10": -2.06, "r²SCAN": -1.835, "PBEsol": -1.737, "LDA": -2.144, "one-shot HSE06": -1.655, "HSE06": -1.655}, {"member": "polar orthorhombic (Pca2₁), (100)", "note": "The bare film that its change counts from is only metastable, 0.04 J/m² over one that has left the phase, in r²SCAN+rVV10.", "r²SCAN+rVV10": -1.522, "r²SCAN": -1.288, "PBEsol": -1.291, "LDA": -1.755, "one-shot HSE06": -1.124, "HSE06": -1.126}, {"member": "tetragonal (P4₂/nmc), (001)", "note": "A film that we count as having left this phase is 0.08 J/m² lower in r²SCAN+rVV10. The bare film that its change counts from is only metastable, 0.13 J/m² over one that has left the phase, in r²SCAN+rVV10.", "r²SCAN+rVV10": -1.505, "r²SCAN": -1.264, "PBEsol": -1.271, "LDA": -1.752, "one-shot HSE06": -1.099, "HSE06": -1.103}, {"member": "tetragonal (P4₂/nmc), (110)", "note": "A film that we count as having left this phase is 0.33 J/m² lower in r²SCAN+rVV10. Any faces with which it leaves its phase are passed over, so its faces needn't be those that it has at other thicknesses. The bare film that its change counts from is only metastable, 0.64 J/m² over one that has left the phase, in r²SCAN+rVV10.", "r²SCAN+rVV10": -1.802, "r²SCAN": -1.568, "PBEsol": -1.547, "LDA": -2.015, "one-shot HSE06": -1.409, "HSE06": -1.413}], "agreement": {"margin": 0.03, "all methods": {"on_each_member's_sign": {"agree": 8, "disagree": 0}, "on_each_pair's_order": {"agree": 23, "disagree": 0, "too_close_to_tell": 5}}, "r²SCAN against r²SCAN+rVV10": {"on_each_member's_sign": {"agree": 8, "disagree": 0}, "on_each_pair's_order": {"agree": 24, "disagree": 0, "too_close_to_tell": 4}, "mean_difference": 0.226, "mean_absolute_difference_as_percent_of_the_mean_size": 12.8, "mean_absolute_difference_in_changes_between_members_as_percent_of_their_mean_size": 4.3}, "PBEsol against r²SCAN+rVV10": {"on_each_member's_sign": {"agree": 8, "disagree": 0}, "on_each_pair's_order": {"agree": 24, "disagree": 0, "too_close_to_tell": 4}, "mean_difference": 0.265, "mean_absolute_difference_as_percent_of_the_mean_size": 15.1, "mean_absolute_difference_in_changes_between_members_as_percent_of_their_mean_size": 20.1}, "LDA against r²SCAN+rVV10": {"on_each_member's_sign": {"agree": 8, "disagree": 0}, "on_each_pair's_order": {"agree": 23, "disagree": 0, "too_close_to_tell": 5}, "mean_difference": -0.175, "mean_absolute_difference_as_percent_of_the_mean_size": 10.0, "mean_absolute_difference_in_changes_between_members_as_percent_of_their_mean_size": 30.1}, "one-shot HSE06 against r²SCAN+rVV10": {"on_each_member's_sign": {"agree": 8, "disagree": 0}, "on_each_pair's_order": {"agree": 24, "disagree": 0, "too_close_to_tell": 4}, "mean_difference": 0.392, "mean_absolute_difference_as_percent_of_the_mean_size": 22.3, "mean_absolute_difference_in_changes_between_members_as_percent_of_their_mean_size": 7.1}, "HSE06 against r²SCAN+rVV10": {"on_each_member's_sign": {"agree": 8, "disagree": 0}, "on_each_pair's_order": {"agree": 24, "disagree": 0, "too_close_to_tell": 4}, "mean_difference": 0.39, "mean_absolute_difference_as_percent_of_the_mean_size": 22.1, "mean_absolute_difference_in_changes_between_members_as_percent_of_their_mean_size": 7.4}}}, {"quantity": "the mean surface stress, in N/m", "methods_and_checks": ["Single points, in VASP unless another code is named, on r²SCAN+rVV10 structures that the learned potential PET-MAD searched, at 0 K with static nuclei. One-shot HSE06 is HSE06's energy and levels on r²SCAN+rVV10's orbitals, without self-consistency. It hasn't been checked against measurements. A search with twice the effort, from another seed, found a lower form, by over 0.02 J/m², in 3 of 34 films with an ending or moved ions that keep their phase. The largest gain was 0.09 J/m², or 8% of their mean surface energy. The records give the forms so found, but a film with no such start may have missed as much."], "members": [{"member": "antipolar orthorhombic (Pbca), (100)", "note": "The bare film that its change counts from is only metastable, 0.36 J/m² over one that has left the phase, in r²SCAN+rVV10.", "r²SCAN+rVV10": -2.14}, {"member": "monoclinic (P2₁/c), (001)", "r²SCAN+rVV10": -2.88}, {"member": "monoclinic (P2₁/c), (010)", "r²SCAN+rVV10": -2.88}, {"member": "monoclinic (P2₁/c), (100)", "r²SCAN+rVV10": -1.03}, {"member": "polar orthorhombic (Pca2₁), (001)", "note": "It has left its phase, as it was cut, and its middle fits the polar orthorhombic (Pca2₁) crystal."}, {"member": "polar orthorhombic (Pca2₁), (010)", "note": "The bare film that its change counts from is only metastable, 0.40 J/m² over one that has left the phase, in r²SCAN+rVV10.", "r²SCAN+rVV10": -1.98}, {"member": "polar orthorhombic (Pca2₁), (100)", "note": "The bare film that its change counts from is only metastable, 0.04 J/m² over one that has left the phase, in r²SCAN+rVV10.", "r²SCAN+rVV10": -4.8}, {"member": "tetragonal (P4₂/nmc), (001)", "note": "A film that we count as having left this phase is 0.08 J/m² lower in r²SCAN+rVV10. The bare film that its change counts from is only metastable, 0.13 J/m² over one that has left the phase, in r²SCAN+rVV10.", "r²SCAN+rVV10": -4.23}, {"member": "tetragonal (P4₂/nmc), (110)", "note": "A film that we count as having left this phase is 0.33 J/m² lower in r²SCAN+rVV10. Any faces with which it leaves its phase are passed over, so its faces needn't be those that it has at other thicknesses. The bare film that its change counts from is only metastable, 0.64 J/m² over one that has left the phase, in r²SCAN+rVV10.", "r²SCAN+rVV10": -1.56}]}, {"quantity": "the vacuum's level beside the polarisation's negative face, over that beside its positive one, in eV", "methods_and_checks": ["Single points, in VASP unless another code is named, on r²SCAN+rVV10 structures that the learned potential PET-MAD searched, at 0 K with static nuclei. One-shot HSE06 is HSE06's energy and levels on r²SCAN+rVV10's orbitals, without self-consistency. It hasn't been checked against measurements. A search with twice the effort, from another seed, found a lower form, by over 0.02 J/m², in 3 of 34 films with an ending or moved ions that keep their phase. The largest gain was 0.09 J/m², or 8% of their mean surface energy. The records give the forms so found, but a film with no such start may have missed as much. With hydrogen on the faces, the levels depend on which of several nearly tied arrangements is lowest. In 33 of our first 94 watered films with several forms, those within 0.1 eV of each other differed by over 0.5 eV in the vacuum's step, and by up to 1.9 eV, or 30% of an ionisation energy."], "members": [{"member": "polar orthorhombic (Pca2₁), (001)", "note": "It has left its phase, as it was cut, and its middle fits the polar orthorhombic (Pca2₁) crystal.", "r²SCAN+rVV10": 0.0, "r²SCAN": 0.0, "PBEsol": 0.0, "LDA": 0.0}, {"member": "polar orthorhombic (Pca2₁), (100)", "note": "The bare film that its change counts from is only metastable, 0.04 J/m² over one that has left the phase, in r²SCAN+rVV10.", "r²SCAN+rVV10": 0.24, "r²SCAN": 0.24, "PBEsol": 0.22, "LDA": 0.22}], "agreement": {"margin": 0.05, "all methods": {"on_each_member's_sign": {"agree": 1, "disagree": 0, "too_close_to_tell": 1}, "on_each_pair's_order": {"agree": 1, "disagree": 0}}, "r²SCAN against r²SCAN+rVV10": {"on_each_member's_sign": {"agree": 1, "disagree": 0, "too_close_to_tell": 1}, "on_each_pair's_order": {"agree": 1, "disagree": 0}, "mean_difference": 0.0, "mean_absolute_difference_as_percent_of_the_mean_size": 0.0, "mean_absolute_difference_in_changes_between_members_as_percent_of_their_mean_size": 0.0}, "PBEsol against r²SCAN+rVV10": {"on_each_member's_sign": {"agree": 1, "disagree": 0, "too_close_to_tell": 1}, "on_each_pair's_order": {"agree": 1, "disagree": 0}, "mean_difference": -0.01, "mean_absolute_difference_as_percent_of_the_mean_size": 8.3, "mean_absolute_difference_in_changes_between_members_as_percent_of_their_mean_size": 8.3}, "LDA against r²SCAN+rVV10": {"on_each_member's_sign": {"agree": 1, "disagree": 0, "too_close_to_tell": 1}, "on_each_pair's_order": {"agree": 1, "disagree": 0}, "mean_difference": -0.01, "mean_absolute_difference_as_percent_of_the_mean_size": 8.3, "mean_absolute_difference_in_changes_between_members_as_percent_of_their_mean_size": 8.3}}}, {"quantity": "the polar shift in the film's middle, as a percentage of the crystal's", "methods_and_checks": ["Single points, in VASP unless another code is named, on r²SCAN+rVV10 structures that the learned potential PET-MAD searched, at 0 K with static nuclei. One-shot HSE06 is HSE06's energy and levels on r²SCAN+rVV10's orbitals, without self-consistency. It hasn't been checked against measurements. A search with twice the effort, from another seed, found a lower form, by over 0.02 J/m², in 3 of 34 films with an ending or moved ions that keep their phase. The largest gain was 0.09 J/m², or 8% of their mean surface energy. The records give the forms so found, but a film with no such start may have missed as much. With hydrogen on the faces, the levels depend on which of several nearly tied arrangements is lowest. In 33 of our first 94 watered films with several forms, those within 0.1 eV of each other differed by over 0.5 eV in the vacuum's step, and by up to 1.9 eV, or 30% of an ionisation energy."], "members": [{"member": "polar orthorhombic (Pca2₁), (001)", "note": "It has left its phase, as it was cut, and its middle fits the polar orthorhombic (Pca2₁) crystal."}, {"member": "polar orthorhombic (Pca2₁), (010)", "note": "The bare film that its change counts from is only metastable, 0.40 J/m² over one that has left the phase, in r²SCAN+rVV10.", "r²SCAN+rVV10": 105.0}, {"member": "polar orthorhombic (Pca2₁), (100)", "note": "The bare film that its change counts from is only metastable, 0.04 J/m² over one that has left the phase, in r²SCAN+rVV10.", "r²SCAN+rVV10": 95.0}]}]}